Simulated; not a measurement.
{"material": "amorphous SiO₂/largely crystalline HfO₂ with an oxide layer of 75% Al and 25% V", "family": "dipole layers between amorphous silica and largely crystalline hafnia", "design": {"dopant": "V", "codopant": "Al", "share": 75}, "added_cations_1e14_per_cm2": {"Al": 5.44, "V": 1.81}, "method": "Learned potentials made this structure. NEP89 quenched the two films, and PET-MAD relaxed them, and then, with every mass set to 25 u, melted the middle of the stack at 5000 K, held it at 3200 K for 4.5 ps, cooled it to 1400 K in 9 ps and then to 100 K, and relaxed it. r²SCAN at 500 eV (PAW, Γ point, dipole correction) then relaxed it for up to 12 steps, towards 0.12 eV/Å. Atoms tagged 0 stayed where the potentials put them, and those tagged 2 moved as one body. The undoped stacks' and crystalline oxides' values were calculated beforehand in the DFT code, with the same PAW files. A threshold shift is the vacuum step of a blank, which is the same stack with a layer of HfO₂, less this stack's.", "check_against_measurements": "This method missed its check: for six elements, differences between mean shifts were 0.32 V off, where 0.25 was allowed and predicting no change gives 0.44. That supports a large change's direction, and not its size. The other quantities are unchecked. Measured with Al alone, in other stacks: +40 mV for each 10¹⁴/cm² (Suarez-Segovia et al., IEEE Electron Device Letters), and +0.12 V for 0.56 nm of its oxide (Zheng et al., IEEE Transactions on Electron Devices, 2022). No measured shift was compared for V.", "limits": "There is no silicon channel, gate metal or fixed charge, and the layer was put at the interface by hand. The potentials have no explicit long-range electrostatics. PET-MAD's energies favour large dipoles more than r²SCAN's do, so it probably exaggerates differences between layers. The slab's free faces can set its gap. The melt's height is fixed by an assumed volume for each oxide, which the added thickness mostly repeats.", "note": "This is one small glass. Its step scatters from glass to glass by 0.6 to 1.2 V, depending on the layer, so only the mean of many is a prediction. A state's shares are as the DFT code divides it among the atoms, and another division would give other shares.", "zero_of_the_shifts": "The blank only adds HfO₂ to HfO₂, which should shift nothing, yet its vacuum step lies 0.26 ± 0.05 V from that of the stack with no layer, for an unknown cause. So the zero of these shifts is unsure by about that much, and those from the blank were mostly more negative than the measured ones.", "threshold_shift_of_all_cells_V": {"mean": 0.284, "standard_error": 0.077, "cells": 127, "mean_from_the_stack_with_no_layer": 0.555}, "r2SCAN": {"vacuum_step_hafnia_less_silica_eV": 0.001, "slab_gap_eV": 2.423, "highest_filled_state_shares": {"Si": 0.0, "O": 0.93, "Hf": 0.07, "V": 0.0, "Al": 0.0}, "lowest_empty_state_shares": {"Si": 0.0, "O": 0.29, "Hf": 0.01, "V": 0.69, "Al": 0.01}, "threshold_shift_V": -0.852, "largest_force_left_eV_per_angstrom": 0.114, "dopants": {"Al": {"effective_coordination_number": 4.07, "oxygen_bond_angstrom": 1.779, "share_of_its_oxygens_on_Si": 0.3, "share_of_its_oxygens_on_Hf": 0.5}, "V": {"effective_coordination_number": 3.93, "oxygen_bond_angstrom": 1.705, "share_of_its_oxygens_on_Si": 0.12, "share_of_its_oxygens_on_Hf": 0.5}}, "Si_O_Si_bridges": 43, "oxygens_on_one_Si": 9, "O_O_bonds": 0}, "structure_from_the_learned_potentials": {"cell_angstrom": [10.5, 10.5, 29.0], "elements": "Si O Si O O O O O O Si O O O O Si Si O Si O Si O O O O Si O Si Si O O Si O O Si Si Si O O O Si O Si O O O Si Si Si Si O O O O O O O O O O O Si Si O O Si O O Si O O O O O O O Hf Hf O O Hf O O O Hf O O Hf O Hf O O Hf O Hf O O Hf Hf O O Hf O O Hf O O O O Hf Hf Hf O O O O O Hf O Hf O O O O O O O O Hf Hf O O O Hf Hf Hf O O O O O O Hf Hf O O O V O O Al O O Al O O Al O Al O O O V O Al Al O", "tags": "0001010000110101000111100111100111110110010100100001100100011101111000111121211111212121212121111122121121212222111221222221121112212212122212221111111111111111111111", "positions_angstrom": [[9.522, 5.212, 6.555], [1.116, 10.161, 7.766], [8.882, 2.516, 6.548], [2.635, 8.66, 12.042], [2.77, 6.05, 5.723], [7.895, 3.106, 12.486], [8.828, 3.955, 5.771], [6.67, 3.954, 9.121], [2.35, 8.626, 5.841], [1.227, 9.735, 6.176], [1.286, 6.476, 12.828], [6.731, 5.357, 12.443], [7.623, 1.512, 6.281], [4.243, 8.386, 10.067], [9.323, 7.994, 6.495], [3.318, 4.508, 9.286], [2.025, 3.406, 5.46], [4.542, 7.228, 9.006], [2.175, 1.933, 7.511], [4.02, 1.238, 10.963], [8.438, 1.182, 10.721], [0.921, 1.804, 9.784], [0.536, 3.186, 12.113], [5.944, 7.46, 8.187], [6.15, 8.318, 6.807], [4.534, 10.454, 11.729], [10.303, 6.627, 12.262], [10.413, 8.115, 9.561], [2.955, 0.224, 9.784], [8.635, 5.38, 7.923], [1.447, 2.0, 6.054], [6.91, 9.585, 10.757], [5.485, 1.991, 10.848], [6.078, 10.001, 12.146], [8.117, 4.613, 11.987], [1.514, 2.879, 10.931], [1.71, 0.561, 5.333], [4.15, 3.134, 9.291], [4.232, 6.085, 13.026], [3.375, 7.465, 6.291], [9.518, 6.581, 5.713], [8.223, 1.534, 12.331], [7.717, 8.217, 6.387], [6.266, 6.868, 14.64], [3.365, 7.484, 7.916], [2.111, 4.739, 6.436], [2.808, 9.009, 10.511], [8.258, 4.146, 8.898], [6.875, 0.624, 7.447], [3.033, 4.495, 7.732], [9.944, 7.774, 8.001], [6.938, 0.685, 12.822], [9.476, 1.232, 13.252], [5.924, 9.937, 6.9], [8.842, 2.826, 8.146], [9.525, 9.361, 10.083], [4.935, 7.755, 5.836], [0.576, 4.932, 6.935], [10.242, 9.147, 5.807], [1.498, 8.529, 9.684], [8.2, 10.264, 9.964], [5.69, 2.734, 9.423], [5.98, 1.523, 8.44], [10.21, 6.925, 10.642], [5.657, 5.679, 13.682], [8.636, 4.508, 10.418], [9.443, 7.827, 13.054], [1.67, 0.915, 8.663], [10.326, 1.927, 6.176], [8.086, 10.448, 8.293], [2.006, 4.258, 10.185], [4.262, 5.771, 9.668], [4.734, 6.313, 16.836], [3.966, 0.387, 14.817], [1.495, 4.662, 23.663], [1.507, 10.144, 18.323], [8.5, 6.106, 22.132], [5.152, 9.031, 16.317], [8.815, 6.305, 19.88], [0.013, 7.441, 19.592], [10.473, 6.055, 17.821], [2.276, 3.65, 18.483], [6.743, 2.271, 21.657], [10.059, 2.19, 19.532], [1.488, 2.218, 23.6], [3.39, 0.674, 18.11], [3.244, 3.514, 23.239], [10.458, 3.313, 15.167], [6.745, 3.521, 23.243], [10.121, 3.36, 17.711], [4.998, 9.912, 23.659], [3.364, 2.263, 19.378], [10.242, 7.514, 21.642], [5.307, 10.096, 18.126], [10.312, 8.65, 17.854], [1.544, 6.272, 20.01], [8.586, 10.232, 17.338], [1.39, 4.055, 16.751], [6.748, 10.241, 21.846], [8.501, 9.918, 23.657], [6.757, 2.275, 19.499], [3.248, 4.985, 21.847], [3.302, 7.964, 14.669], [8.724, 5.101, 18.266], [10.244, 10.24, 21.835], [5.253, 3.305, 18.404], [3.243, 2.264, 21.651], [7.09, 8.932, 17.992], [4.998, 0.855, 22.137], [10.248, 8.767, 23.225], [1.496, 0.852, 22.124], [10.237, 2.268, 21.645], [0.342, 8.096, 15.327], [8.737, 1.162, 16.073], [8.39, 3.573, 19.545], [8.496, 2.226, 23.609], [4.998, 6.103, 22.136], [7.737, 3.796, 16.742], [3.249, 8.766, 23.229], [6.758, 7.519, 21.65], [3.251, 7.512, 21.647], [3.25, 10.237, 21.838], [4.992, 4.664, 23.667], [1.585, 0.087, 16.266], [1.527, 1.301, 19.88], [1.497, 7.47, 23.595], [5.092, 1.16, 19.99], [3.362, 7.357, 19.601], [6.687, 7.584, 16.433], [8.508, 7.475, 23.607], [6.747, 4.991, 21.853], [7.028, 5.981, 17.647], [8.496, 0.859, 22.131], [1.497, 6.098, 22.128], [5.797, 4.53, 16.79], [4.991, 2.221, 23.613], [8.473, 1.092, 20.037], [5.003, 7.471, 23.605], [8.497, 4.669, 23.664], [10.247, 4.985, 21.843], [8.165, 9.022, 15.634], [6.753, 8.768, 23.235], [10.243, 3.515, 23.235], [1.499, 9.912, 23.65], [2.67, 2.763, 15.961], [5.528, 4.452, 14.817], [2.505, 1.13, 15.3], [10.226, 0.638, 18.268], [8.736, 6.531, 15.591], [0.206, 2.383, 13.626], [9.388, 5.343, 12.654], [2.405, 7.945, 17.509], [2.861, 7.205, 13.06], [1.627, 1.375, 13.903], [6.892, 0.946, 17.996], [0.794, 7.312, 16.841], [2.874, 2.173, 11.529], [9.108, 2.809, 16.217], [4.53, 8.918, 19.375], [5.691, 8.996, 13.318], [1.516, 8.893, 19.843], [9.259, 7.885, 14.8], [1.918, 5.901, 16.122], [3.306, 7.058, 16.193], [4.568, 9.239, 14.626], [4.707, 6.105, 20.036]]}, "structure_after_r2SCAN": {"cell_angstrom": [10.5, 10.5, 29.0], "elements": "Si O Si O O O O O O Si O O O O Si Si O Si O Si O O O O Si O Si Si O O Si O O Si Si Si O O O Si O Si O O O Si Si Si Si O O O O O O O O O O O Si Si O O Si O O Si O O O O O O O Hf Hf O O Hf O O O Hf O O Hf O Hf O O Hf O Hf O O Hf Hf O O Hf O O Hf O O O O Hf Hf Hf O O O O O Hf O Hf O O O O O O O O Hf Hf O O O Hf Hf Hf O O O O O O Hf Hf O O O V O O Al O O Al O O Al O Al O O O V O Al Al O", "tags": "0001010000110101000111100111100111110110010100100001100100011101111000111121211111212121212121111122121121212222111221222221121112212212122212221111111111111111111111", "positions_angstrom": [[9.522, 5.212, 6.555], [1.116, 10.161, 7.766], [8.882, 2.516, 6.548], [2.716, 8.559, 12.035], [2.77, 6.05, 5.723], [8.055, 3.003, 12.552], [8.828, 3.955, 5.771], [6.67, 3.954, 9.121], [2.35, 8.626, 5.841], [1.227, 9.735, 6.176], [1.423, 6.315, 12.639], [6.828, 5.216, 12.39], [7.623, 1.512, 6.281], [4.27, 8.416, 10.028], [9.323, 7.994, 6.495], [3.32, 4.504, 9.286], [2.025, 3.406, 5.46], [4.542, 7.228, 9.006], [2.175, 1.933, 7.511], [4.05, 1.222, 10.96], [8.453, 1.154, 10.677], [0.922, 1.793, 9.773], [0.558, 3.07, 12.107], [5.944, 7.46, 8.187], [6.15, 8.318, 6.807], [4.562, 10.422, 11.697], [10.432, 6.51, 12.122], [10.445, 8.097, 9.543], [2.969, 0.228, 9.787], [8.635, 5.38, 7.923], [1.447, 2.0, 6.054], [6.912, 9.562, 10.646], [5.504, 1.991, 10.848], [6.117, 9.935, 12.05], [8.23, 4.495, 11.99], [1.54, 2.853, 10.916], [1.71, 0.561, 5.333], [4.164, 3.142, 9.279], [4.305, 5.86, 12.9], [3.375, 7.465, 6.291], [9.518, 6.581, 5.713], [8.281, 1.427, 12.302], [7.717, 8.217, 6.387], [6.265, 6.724, 14.549], [3.365, 7.484, 7.916], [2.111, 4.739, 6.436], [2.839, 9.004, 10.525], [8.258, 4.146, 8.898], [6.875, 0.624, 7.447], [3.033, 4.495, 7.732], [9.944, 7.774, 8.001], [6.964, 0.609, 12.764], [9.55, 0.989, 13.134], [5.924, 9.937, 6.9], [8.842, 2.826, 8.146], [9.536, 9.313, 10.086], [4.935, 7.755, 5.836], [0.576, 4.932, 6.935], [10.242, 9.147, 5.807], [1.515, 8.555, 9.697], [8.228, 10.235, 9.931], [5.698, 2.733, 9.426], [5.98, 1.523, 8.44], [10.29, 6.812, 10.51], [5.725, 5.504, 13.6], [8.692, 4.393, 10.413], [9.621, 7.769, 12.863], [1.67, 0.915, 8.663], [10.326, 1.927, 6.176], [8.086, 10.448, 8.293], [2.002, 4.241, 10.172], [4.249, 5.779, 9.673], [4.941, 6.072, 16.863], [4.191, 0.124, 14.545], [1.898, 4.266, 23.386], [1.912, 9.77, 18.099], [8.903, 5.711, 21.856], [5.451, 8.822, 16.16], [9.193, 5.956, 19.648], [0.411, 7.087, 19.345], [10.757, 5.679, 17.496], [2.548, 3.276, 18.222], [7.146, 1.875, 21.38], [10.466, 1.84, 19.278], [1.891, 1.823, 23.324], [3.74, 0.376, 17.844], [3.646, 3.118, 22.963], [10.654, 3.062, 15.001], [7.148, 3.125, 22.967], [10.398, 3.045, 17.515], [5.401, 9.517, 23.383], [3.717, 1.942, 19.13], [10.644, 7.118, 21.365], [5.63, 9.824, 17.992], [10.58, 8.289, 17.638], [1.935, 5.883, 19.709], [8.916, 9.974, 17.251], [1.629, 3.767, 16.517], [7.151, 9.845, 21.57], [8.903, 9.523, 23.381], [7.132, 1.964, 19.258], [3.651, 4.589, 21.571], [3.519, 7.738, 14.56], [9.02, 4.77, 18.077], [10.647, 9.844, 21.559], [5.538, 2.99, 18.233], [3.645, 1.868, 21.375], [7.396, 8.644, 17.87], [5.401, 0.46, 21.861], [10.65, 8.372, 22.949], [1.898, 0.457, 21.848], [10.639, 1.872, 21.369], [0.573, 7.783, 15.087], [9.128, 0.844, 15.934], [8.74, 3.233, 19.36], [8.899, 1.83, 23.332], [5.401, 5.708, 21.859], [7.959, 3.466, 16.589], [3.652, 8.37, 22.953], [7.161, 7.123, 21.374], [3.654, 7.117, 21.37], [3.652, 9.841, 21.562], [5.395, 4.269, 23.391], [1.904, -0.319, 16.03], [1.92, 0.936, 19.648], [1.9, 7.075, 23.318], [5.47, 0.779, 19.715], [3.776, 6.901, 19.307], [6.989, 7.361, 16.302], [8.91, 7.079, 23.331], [7.15, 4.596, 21.577], [7.345, 5.705, 17.434], [8.898, 0.464, 21.854], [1.9, 5.703, 21.852], [6.038, 4.293, 16.689], [5.393, 1.826, 23.336], [8.86, 0.704, 19.713], [5.406, 7.076, 23.329], [8.9, 4.274, 23.388], [10.649, 4.59, 21.567], [8.414, 8.829, 15.505], [7.156, 8.373, 22.959], [10.646, 3.119, 22.959], [1.901, 9.517, 23.374], [2.818, 2.404, 15.693], [5.644, 4.277, 14.734], [2.698, 0.781, 15.033], [10.669, 0.307, 18.024], [8.831, 6.355, 15.288], [0.339, 2.072, 13.517], [9.499, 5.273, 12.591], [2.629, 7.642, 17.295], [2.98, 7.042, 12.969], [1.724, 0.991, 13.675], [7.221, 0.677, 17.738], [1.046, 7.004, 16.585], [2.919, 2.183, 11.498], [9.343, 2.513, 16.063], [4.783, 8.558, 19.114], [5.829, 8.789, 13.1], [1.832, 8.548, 19.635], [9.462, 7.727, 14.604], [2.221, 5.596, 15.867], [3.575, 6.758, 16.029], [4.815, 8.969, 14.502], [5.145, 5.694, 19.767]]}, "run_times": ["melt and quench of 2 cells with the learned potential PET-MAD, 64 runs (166 atoms): 2,394 to 5,449 s each on 4 vCPUs (AMD EPYC, Intel Xeon).", "r²SCAN relaxation, 128 runs (166 atoms): 111 to 646 s each on 16 vCPUs (AMD EPYC, Intel Xeon).", "HSE06 single point, 4 runs (166 atoms): 408 to 1,117 s each on 16 vCPUs (AMD EPYC, Intel Xeon)."]}